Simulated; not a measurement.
{"formula": "Ti4Sb2N", "space_group": "Pbam", "property": "Mössbauer parameters", "of": {"nucleus": "121Sb"}, "method": {"name": "r²SCAN", "program": "dft", "known_error": "In our tests its isomer shifts missed 16 measured ones by 0.5 mm/s on average, and its quadrupole couplings missed 83 measured ones of various elements, three of them Sb's, by 10% in the median."}, "notes": ["The parameters are for atoms at rest. Velocities are for the γ ray of 37.13 keV. The coupling is eQVzz, for the ground level's tabulated quadrupole moment Q of −543 mb (Stone, IAEA, INDC(NDS)-0833, 2021).", "The hyperfine field rests on the calculated magnetic order, leaves out its orbital and dipolar parts, and isn't given as a value. At Sb in Pd₂MnSb it was 15% too large (Phys. Rev. C 13, OSTI 7362589).", "The isomer shift is against InSb, from the density at the nucleus by a straight line that is fitted to the measured shifts of 16 sites. In our tests that line put InSb itself at +0.47 mm/s, and not at zero. How well it ranks similar crystals hasn't been tested.", "Spin–orbit coupling is left out, which can move the gradients at and beside Sb. In our tests it moved some heavy elements' by next to nothing, and Bi's in Bi₂Se₃ by over half.", "The gradients are those of the magnetic state, whose order, uneven filling of the orbitals or slight distortion can give a site a gradient or an asymmetry that the structure's symmetry forbids.", "Where the asymmetry is near 1, the signs and Vzz's axis say little."], "caution": "The crystal's structure or ground state is in some doubt; see the notes after the results.", "values": {"sites": {"Sb": {"isomer_shift_mm_per_s": 1.39, "quadrupole_coupling_mm_per_s": 5.05, "Vzz_1e21_V_per_m2": -11.5, "asymmetry": 0.83, "Vzz_axis": "at 50° to its shortest bond (to Ti)", "contact_hyperfine_field_T": null}}}, "structure": {"cell": {"a": 6.931, "b": 10.047, "c": 3.394}, "sites": [["Ti", "4g", 0.1692, 0.0657, 0], ["Ti", "4h", 0.1257, 0.8194, 0.5], ["Sb", "4g", 0.0635, 0.3489, 0], ["N", "2b", 0, 0, 0.5]], "relaxed_in": "r²SCAN", "starting_structure": "a calculated one from the Alexandria database"}, "ground_state": {"method": "r²SCAN", "program": "dft", "energy_above_hull_meV_per_atom": 80, "magnetic_order": "antiferromagnetic", "kind_of_order_is_decided_in_this_method": false}, "notes_on_the_results": {"notes": ["At Sb the calculation gives a contact hyperfine field of size 1.0 T.", "By Löwdin's projections, Sb's valence shell holds 1.56 s and 3.75 p electrons, of which the p orbital along the axis of Vzz holds 1.33 electrons, and the two across it 1.21 each on average. These counts move charge from anions to cations, so they compare only between sites with like neighbours, and to about 0.03 electron. In our tests an imbalance of under 0.2 electron followed the gradient poorly. In a few test crystals an s electron was worth about −19 mm/s of shift, and a p electron +1.", "The remaining notes are on the crystal's structure and ground state.", "The magnetic order is undecided, since the lowest states are too close to rank with confidence. DFT often gives a metal weak moments that the real one lacks, so this one's may not be real."]}, "run_times": {"this_property": ["r²SCAN single point with electric field gradients, 2 runs (14 atoms, spin-polarised): 44 s (384 k-points) and 80 s (784 k-points) on 16 vCPUs (AMD EPYC).", "r²SCAN single point (14 atoms, 384 k-points, spin-polarised): 1.7 min on 16 vCPUs (Intel Xeon).", "Together these used 60 vCPU-minutes."]}}